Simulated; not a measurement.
{"what": "The passage of one Ti atom through monolayer 1H-WSe₂ with one W vacancy.", "series": ["Metals through monolayer 1H-WSe₂ with one W vacancy (the metal changes)", "Ti through openings in monolayer 1H-WSe₂ (the opening changes)", "Ti through sheets with one metal vacancy (the sheet changes)"], "method": "Plane-wave PAW DFT in our DFT code, with a smooth cutoff about 450 eV, Gaussian smearing of 0.01 eV, a dipole correction and a search for lower electronic states at each minimum and top. Structures, and every value that names no other method, are from r²SCAN+rVV10 on Γ alone, at its own lattice constant. The values of HSE06+rVV10, rev-vdW-DF2, RPBE are single points at those structures, and not their own minima or saddles. HSE06's rVV10 has our DFT code's own fitted damping. RPBE has no dispersion. Each value under energies includes the change that r²SCAN+rVV10 gave on a Γ-centred 3×3 k-mesh. The periodic cell is neutral, with one guest, and the sheet free-standing, with no substrate, metal film or field. Energies are static, with no zero-point or thermal terms, and with collinear spin and no spin–orbit coupling.", "search": "The learned potential PET-MAD-S 1.6 proposed the structures: it dropped the atom on up to ten spots of each face (or of one, where they're alike) and put it at 16 random places in the sheet, all within 2.5 Å of the defect's middle. The minima and tops given here were then relaxed in r²SCAN+rVV10, with every atom free and the cell fixed, the tops by a climbing elastic band. The atom was also dropped into the widest channel in r²SCAN+rVV10 itself. The path is the lowest over all those hops, which may be joined through copies by symmetry. Hops that looked far lower than the highest weren't climbed. No path was tried on which the atom stays behind in place of one of the sheet's, so a lower route may exist.", "lab_check": "The barriers are unchecked, as we found no measured one for a metal's passage through a known opening. Against related measurements, mostly on supported sheets or bulk crystals, r²SCAN+rVV10 missed two of our marks. Taking a top under the free atom's energy plus 0.3 eV as passable, it gave 4 of 5 reported outcomes (3 of them inferred with DFT's help), but not the only one that was blocked, Au at bilayer silica. For K on graphene it gave a binding 46% (0.46 eV) stronger, and a height just over 7% lower, than those on graphite, against marks of 25% and 7%. It met our marks on 6 bond lengths in graphene's holes (1.2% off on average; 4 are EXAFS fits of N-doped carbon powders) and on adatoms' sites and magnetism (5 of 6 right, but not Co's site).", "known_errors": "The search can miss a lower path or minimum. A second one, with other random starts and twice the effort, moved 5 of 58 random cases' barriers by over 0.1 eV: one down by 0.4 eV (53%), and four up by 8 to 14%. Another learned potential led DFT to a barrier over 0.1 eV lower in 2 of 27 (by 4 to 5%), and to such a deeper minimum in 1 of 28 (by 7% of its binding). Cells about twice as large moved 10 barriers by 0.05 eV on average (1.5% of their mean, but 45% of the smallest), and their binding energies by up to 7%, though the cases that depend most on the k-mesh weren't among them. In 4 cases VASP, on the same structures, differed by up to 0.02 eV in the barrier (at most 8%) and up to 0.13 eV in the binding energy (29% of that one).", "definitions": "A minimum counts if the guest has pulled none of the sheet's atoms from its place and lies within 3.3 Å of the defect's axis, or else only where no other was found. A landing is the lowest such one that an atom dropped from that side relaxed into, which can lie within the sheet, or at which the proposed paths stopped at over 2.2 Å from the middle on that side, if the way from there has the same top. A barrier is the path's top over that landing, so it leaves out the energy to get away again afterwards. The binding energy is the free atom's and the empty sheet's, less that of the deepest minimum that counts, which needn't lie on the path. A height is over the sheet's middle plane, as that lies about the atom. The solid metal is hcp Ti.", "empty_sheet": {"cell": "W26Se54", "unstrained_lattice_constant_A": 3.299, "faces_are_alike": false, "widest_straight_channel_radius_to_the_nuclei_A": 1.87, "cell_moment_muB": {"r²SCAN+rVV10": 0.0, "HSE06+rVV10": 0.0, "rev-vdW-DF2": 0.0, "RPBE": 0.0}, "highest_filled_and_lowest_empty_level_from_the_upper_vacuum_eV": {"r²SCAN+rVV10": [-5.15, -4.73], "HSE06+rVV10": [-5.41, -4.64]}, "about": "This is the lowest form that was found from starts near the plain cut. One whose atoms have hopped to other sites could be lower.", "largest_move_as_the_opening_relaxed_A": 0.28}, "free_atom_moment_muB": {"r²SCAN+rVV10": 4.0, "HSE06+rVV10": 2.0, "rev-vdW-DF2": 3.47, "RPBE": 3.67}, "outcome": "From above the atom relaxes as far as it does from below, so no barrier was found on the way in. What holds it back is the depth of its minimum. In r²SCAN+rVV10 the opening holds the atom 9.7 eV more tightly than the perfect sheet does, so getting away costs more than passing.", "energies": {"barrier_from_above_eV": {"r²SCAN+rVV10": 0.0}, "barrier_from_below_eV": {"r²SCAN+rVV10": 0.0}, "binding_energy_eV": {"r²SCAN+rVV10": 11.27, "HSE06+rVV10": 11.51, "rev-vdW-DF2": 11.25, "RPBE": 10.46}, "deepest_minimum_over_the_solid_metal_eV": {"r²SCAN+rVV10": -6.4}, "deepest_minimum_over_an_adatom_on_the_perfect_sheet_eV": {"r²SCAN+rVV10": -9.73, "HSE06+rVV10": -10.15, "rev-vdW-DF2": -9.5, "RPBE": -9.27}}, "agreement": {"binding_energy": "The 4 functionals span 1.05 eV (9% of r²SCAN+rVV10's value), and agree on the sign."}, "landing_from_above": {"height_A": 0.0, "nearest_neighbours_A": {"Se": [2.53, 2.53, 2.53, 2.53, 2.57, 2.57], "W": [3.28, 3.28, 3.35, 3.36, 3.41, 3.41]}, "guest_hirshfeld_moment_muB": 0.32, "guest_bader_charge_e": 1.57, "largest_move_of_a_sheet_atom_A": 0.28, "cell_moment_muB": {"r²SCAN+rVV10": 2.0, "HSE06+rVV10": 2.0, "rev-vdW-DF2": 2.0, "RPBE": 2.0}, "highest_filled_and_lowest_empty_level_from_the_upper_vacuum_eV": {"r²SCAN+rVV10": [-5.28, -5.01], "HSE06+rVV10": [-5.51, -4.92]}}, "structures": {"about": "Cartesian positions in Å, from r²SCAN+rVV10, of the guest and of 24 of the sheet's atoms about its way.", "cell": [[14.846, 8.572, 0.0], [-14.846, 8.572, 0.0], [0.0, 0.0, 17.0]], "empty": ["W 3.34 -0.06 0.00", "Se -3.28 1.87 1.69", "Se -3.23 1.89 -1.60", "Se 1.62 -0.92 1.52", "Se 1.77 -1.02 -1.77", "W -1.61 2.90 0.11", "Se 0.00 2.09 1.87", "Se 0.00 1.78 -1.42", "Se -1.64 4.77 -1.61", "W 1.61 2.90 0.11", "Se 3.28 1.87 1.69", "Se 3.23 1.90 -1.60", "Se 1.64 4.77 -1.61", "W -1.73 -2.85 -0.11", "Se 0.00 -3.72 1.54", "Se 0.00 -3.79 -1.74", "W 1.73 -2.85 -0.12", "Se 3.31 -3.81 1.62", "Se -3.31 -3.81 1.62", "Se -4.99 -0.98 1.66", "Se -4.99 -0.96 -1.69", "W -3.34 -0.06 0.00", "Se -1.63 -0.92 1.52", "Se -1.76 -1.02 -1.76"], "landing_from_above": ["Ti -0.04 0.03 0.00", "W 3.37 -0.03 0.00", "Se -3.31 1.91 1.68", "Se -3.31 1.91 -1.68", "Se 1.68 -0.97 1.63", "Se 1.68 -0.97 -1.63", "W -1.68 2.87 0.00", "Se 0.00 1.94 1.66", "Se 0.00 1.94 -1.66", "Se -1.66 4.77 -1.66", "W 1.65 2.92 0.00", "Se 3.29 1.90 1.65", "Se 3.29 1.90 -1.65", "Se 1.65 4.80 -1.68", "W -1.71 -2.89 0.00", "Se 0.00 -3.80 1.65", "Se 0.00 -3.80 -1.65", "W 1.71 -2.90 0.00", "Se 3.33 -3.83 1.68", "Se -3.33 -3.83 1.68", "Se -4.96 -0.95 1.66", "Se -4.96 -0.95 -1.66", "W -3.32 0.02 0.00", "Se -1.68 -0.97 1.66", "Se -1.67 -0.97 -1.66"]}, "run_times": ["relaxation with r²SCAN+rVV10 in our DFT code (3 atoms): 8 s on 8 vCPUs (AMD EPYC).", "starting structures, relaxed by the learned potential PET-MAD-S 1.6 (80 atoms): 45 s on 4 vCPUs (AMD EPYC).", "r²SCAN+rVV10 relaxations in our DFT code, with searches for lower electronic states, 27 runs (80 to 81 atoms): 159 to 1,432 s each on 16 vCPUs (AMD EPYC).", "a search for resting places and paths, by the learned potential PET-MAD-S 1.6 (81 atoms): 186 s on 8 vCPUs (AMD EPYC).", "single points in our DFT code, with searches for lower electronic states, by r²SCAN+rVV10, rev-vdW-DF2, RPBE, 4 runs (1 to 81 atoms): 459 to 1,776 s each on 16 vCPUs (AMD EPYC).", "HSE06+rVV10 single point in our DFT code, started from r²SCAN+rVV10's, with searches for lower electronic states, 3 runs (80 to 81 atoms): 51 to 73 s each on one H200.", "HSE06+rVV10 single point in our DFT code, started from r²SCAN+rVV10's, with searches for lower electronic states (1 atoms): 15 s on one H100.", "r²SCAN+rVV10 single points of the free atom in our DFT code, from 2 starts of its spin, with searches for lower electronic states (1 atoms): 104 s on 8 vCPUs (AMD EPYC).", "rev-vdW-DF2 single points of the free atom in our DFT code, from 2 starts of its spin, with searches for lower electronic states (1 atoms): 72 s on 8 vCPUs (AMD EPYC).", "RPBE single points of the free atom in our DFT code, from 2 starts of its spin, with searches for lower electronic states (1 atoms): 42 s on 8 vCPUs (AMD EPYC).", "HSE06+rVV10 single points of the free atom in our DFT code, from 2 starts of its spin, with searches for lower electronic states (1 atoms): 213 s on 8 vCPUs (AMD EPYC).", "r²SCAN+rVV10 relaxation of the solid metal in our DFT code (2 atoms): 10 s on 8 vCPUs (AMD EPYC)."]}